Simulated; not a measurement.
{"formula": "Hf2CoRh", "space_group": "P4/mmm", "property": "magnetocrystalline anisotropy and orbital moments", "method": {"name": "r²SCAN with spin–orbit coupling, in the projected form, by second variation, summed by tetrahedra", "program": "dft", "known_error": "On 20 ferromagnetic metals in our tests, given their measured structures and orders, it had the measured easy direction for 16 and the anisotropy constant within a factor of two for 10, but another order can reverse its sign. r²SCAN has no unique form for spins that can tilt. On 60 random magnets with small cells, in the DFT code but with smearing, older PAW data and coarser k-meshes, the spin–orbit part in its multicollinear form, which we trust less, differed from the projected form's by a median of 21%, and had the other sign for 6. In the projected form, second variation came within 10% of self-consistent runs for 56 of the 58 of those that had both."}, "notes": ["With so heavy an element, second variation can be a third off a self-consistent result.", "The anisotropy is for 0 K, and includes the dipolar energy. We haven't tested the orbital moments against measurements.", "The remaining notes are on the crystal's structure and ground state.", "r²SCAN puts the magnetic metals Cr, Fe and Co too low in energy beside many of their compounds, so one that has been made can seem unstable, most of all where that element is among its competing phases.", "r²SCAN can give a metal moments that are too large, or that the real one lacks, and can choose the wrong order."], "caution": "The crystal's structure or ground state is in some doubt; see the notes after the results.", "values": {"anisotropy_constant_MJ_per_m3": 0.76, "anisotropy_energy_meV_per_magnetic_atom": 0.31, "easy_axis": "c", "direction_is_clear_of_the_k_point_error": true, "orbital_moments_μB": {"spins along c": {"Hf": -0.008, "Co": 0.07}, "spins along a": {"Hf": -0.005, "Co": 0.075}}}, "structure": {"cell": {"a": 3.19, "c": 6.523}, "sites": [["Hf", "2g", 0, 0, 0.2422], ["Co", "1c", 0.5, 0.5, 0], ["Rh", "1d", 0.5, 0.5, 0.5]], "relaxed_in": "r²SCAN", "starting_structure": "a calculated one from the Alexandria database"}, "ground_state": {"method": "r²SCAN", "program": "dft", "energy_above_hull_meV_per_atom": 25, "magnetic_order": "antiferromagnetic"}, "notes_on_the_results": {"notes": ["In the calculated order, spins are parallel out to 6.38 Å, and opposed in all of the Co–Co pairs at 6.52 Å and in none at 7.13 Å. The real crystal's pattern can be another.", "Spin–orbit coupling is added to the collinear state by second variation. In r²SCAN the spin moments within atomic spheres are Hf ±0.07, Co ±1.57 μB.", "The easy axis is c. Spins at right angles to it, along a, cost 0.314 meV per magnetic atom more, so K = 0.76 MJ/m³, to within about 0.05 from the k-points and how they are summed.", "In meV per magnetic atom, the energy along a less that along c is made of +0.350 from spin–orbit coupling in second variation with smearing, −0.016 from removing the smearing and −0.020 from the dipolar fields between the atoms (without a sample's shape). Half the change in each element's spin–orbit energy is Hf +0.421, Co −0.043, Rh −0.019. That splits what two elements cause together equally between them, and would add up to the first part if second order were exact.", "Orbital moments are means over a site's atoms, projected on orthogonalised (Löwdin) atomic orbitals, in second variation, and positive where parallel to the atom's spin.", "The dipolar part is summed over the spin density of the run without spin–orbit coupling. It leaves out each atom's field on itself, taking an atom to be all the points that lie nearest to it.", "In its projected form, r²SCAN sees the spin density only along the direction that is being tested, so a tilt of the spins away from that direction has no exchange field.", "The finest k-mesh has 2,304 points. The directions' energies are summed on it by tetrahedra, which have no smearing but converge more slowly with the k-mesh. The density, the spin and orbital moments and the elements' shares have a Gaussian smearing of 0.1 eV. The PAW data and the cutoff, of 561 eV, are the defaults of the DFT code.", "The remaining notes are on the crystal's structure and ground state.", "Against the structure on which the magnetic orders were first compared, the lowest one's relaxation strains the crystal by up to 1.8%."]}, "run_times": {"this_property": ["r²SCAN single point (8 atoms, 288 k-points, spin-polarised): 47 s on 4 vCPUs (Intel Xeon).", "NumPy and SciPy, dipolar sum over the spin density: 7 s on 4 vCPUs (Intel Xeon).", "r²SCAN single point with force-theorem magnetic anisotropy, continued from the converged state (8 atoms, 288 k-points, 2,304-point k-mesh for the non-self-consistent bands, spin-polarised): 7.1 min on 4 vCPUs (Intel Xeon).", "Together these used 32 vCPU-minutes."]}}